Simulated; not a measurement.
{"formula": "LuAu4", "space_group": "I4/m", "property": "electron–phonon coupling and superconductivity", "method": {"name": "Harmonic phonons and their coupling to the electrons by linear response in r²SCAN, without spin–orbit coupling, and then the isotropic Eliashberg equations, with an assumed μ* of 0.13, the conventional value (arXiv:cond-mat/9604124), which we take at the phonons' root mean square energy", "program": "dft", "known_error": "In our tests on 39 superconductors it gave 0.3 to 5.5 times the measured transition temperature, and typically 1.3 times, on 20 its λ was typically 1.5 times the value inferred from experiment, and a few metals that hardly superconduct, or don't, got transitions of up to 12 K."}, "notes": ["The mesh of phonons stands for a supercell 12 Å wide. The electrons' smearing of 0.4 eV, with which the phonons were calculated, can hide a weak charge-density wave. For the sums over the Fermi surface, the phonons and their coupling were interpolated onto a much denser mesh.", "Spin–orbit coupling is left out, which may matter with Au.", "A transition temperature of zero means that none was found down to 0.1 K."], "caution": "Some of these results are doubtful; see the notes after them.", "structure": {"cell": {"a": 6.706, "c": 4.122}, "sites": [["Lu", "2a", 0, 0, 0], ["Au", "8h", 0.2, 0.3985, 0]], "relaxed_in": "r²SCAN", "starting_structure": "a calculated one from the Materials Project"}, "values": {"electron_phonon_coupling_lambda": 0.26, "lambda_by_the_element_that_moves": {"Lu": 0.04, "Au": 0.21}, "three_lowest_branches_share_of_lambda_percent": 35, "most_strongly_coupled_share_of_the_zone_that_gives_half_of_lambda_percent": 43, "superconducting_temperature_K": 0.0, "superconducting_temperature_at_other_mu_star_K": {"0.10": 0, "0.16": 0}, "superconducting_temperature_anisotropic_K": 0.0, "sommerfeld_coefficient_with_phonon_enhancement_mJ_per_K2_per_mol_of_formula_units": 4.0, "states_of_both_spins_at_fermi_level_per_eV_per_atom": 0.27, "plasma_energy_eV": 5.3, "root_mean_square_fermi_speed_1e6_m_per_s": 0.86, "coupling_weighted_logarithmic_mean_phonon_energy_meV": 8.6, "coupling_weighted_root_mean_square_phonon_energy_meV": 10, "lambda_times_mean_square_phonon_energy_meV2": 26, "phonon_energy_below_which_half_of_lambda_lies_meV": 8.5, "highest_phonon_energy_meV": 18}, "ground_state": {"method": "r²SCAN", "program": "dft", "energy_above_hull_meV_per_atom": 0, "magnetic_order": "none"}, "notes_on_the_results": {"notes": ["With an eighth of the points on the mesh for the Fermi surface, λ comes out within 1%. The full mesh's density of states is within 3% of the converged one. The phonons' own mesh wasn't refined. The phonons were calculated directly at none of the wavevectors that would double the primitive cell, so an instability there could be missed."]}, "run_times": {"this_property": ["r²SCAN single point, 2 runs (5 atoms): 7 s (96 k-points) and 19 s (1,215 k-points) on 4 vCPUs (Intel Xeon).", "r²SCAN relaxation (5 atoms, 384 k-points, 3 steps): 17 s on 4 vCPUs (Intel Xeon).", "r²SCAN DFPT electron–phonon coupling with its ground state, Boltzmann resistivity and Eliashberg equations (5 atoms, 9×9×9 k-mesh, 3×3×3 q-mesh, 20×20×20 fine k- and q-mesh): 76 min on 60 vCPUs (Intel Xeon).", "Together these used 76 vCPU-hours."]}}